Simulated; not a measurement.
{"formula": "CsYCdSe3", "space_group": "Cmcm", "property": "point defect", "of": {"defect": "Cd on Cs's site"}, "method": {"name": "HSE06 supercell at one k-point, with the atoms held where r²SCAN+rVV10 left them after a search in PBEsol, and corrected for its size", "program": "VASP 6.6.1, with our DFT code for the band gap and the permittivities, and pydefect 0.10.1 for the correction"}, "notes": ["Charges from +1 to −1 were calculated, in a supercell of 48 atoms whose images lie 10.2 Å apart. There, at one mean-value k-point, away from Γ, VASP relaxed twelve defect structures with PBEsol, and then, with r²SCAN+rVV10, the best at each charge that the defect held. A relaxation stops, often at its first step in the second functional, once it is predicted to gain under 4 meV more in the first or 8 meV in the second, and that gain is counted. One that runs out of steps may have up to 50 meV left. The size correction (after Kumagai and Oba) uses a static permittivity of 7.0 to 13.3 by axis.", "The remaining notes are on the crystal's structure and ground state.", "The gap in r²SCAN+rVV10 is typically 20 to 30% too narrow, by our tests."], "caution": "Some of these results are doubtful; see the notes after them.", "values": {"host_band_gap_eV": 3.14, "stable_charges": [1, -1], "transition_levels": [{"charges": "+1/-1", "above_valence_band_eV": 1.65, "below_conduction_band_eV": 1.49}]}, "structure": {"cell": {"a": 4.247, "b": 15.82, "c": 11.094}, "sites": [["Cs", "4c", 0, 0.2571, 0.25], ["Y", "4a", 0, 0, 0], ["Cd", "4c", 0, 0.5431, 0.25], ["Se", "4c", 0, 0.9407, 0.25], ["Se", "8f", 0, 0.379, 0.5444]], "relaxed_in": "r²SCAN+rVV10", "starting_structure": "a measured one from the Crystallography Open Database"}, "ground_state": {"method": "r²SCAN+rVV10", "program": "our DFT code", "energy_above_hull_meV_per_atom": 0, "magnetic_order": "none"}, "notes_on_the_results": {"notes": ["VASP then ran HSE06 on three of the defect's structures and on the perfect cell, with the atoms held. Those are the states that were stable in r²SCAN or might become so, and the hybrid hasn't tested any other charge. The valence-band top is the perfect cell's highest level, moved by r²SCAN's step from its k-point to the true top, and the gap of 3.1 eV is HSE06's by our DFT code.", "As the Fermi level rises through the gap, the defect's charge goes from +1 to −1. (+1/−1) lies 1.65 eV above the valence-band top and 1.49 eV below the conduction-band bottom. It takes more than one electron at once (negative U), and there the charge 0 lies 0.16 eV higher.", "Counting from the valence-band top, the study from r²SCAN+rVV10's energies, in the same gap, has (+1/−1) at 1.54 eV.", "At a charge of +1, it has 4 Se at 2.63 to 2.87 Å and 1 Cs at 3.58 Å, where Cs had 8 Se at 3.60 to 3.79 Å, 2 Cd at 4.00 Å and 2 Cs at 4.25 Å (of which 1 Cs is now 6.49 Å away, 2 Cd are now 4.42 to 4.92 Å away and 5 Se are now 4.97 to 6.73 Å away), and lies 3.0 Å off the site. At a charge of −1, it has 8 Se at 3.51 to 3.96 Å, 2 Cd at 3.98 Å and 2 Cs at 4.03 to 4.06 Å, where Cs had 8 Se at 3.60 to 3.79 Å, 2 Cd at 4.00 Å and 2 Cs at 4.25 Å.", "At a charge of +1 it has moved so far that it is really an interstitial beside a vacancy. Only the nearest neighbours are listed, so longer bonds may be left out.", "HSE06 often makes so wide a gap too narrow, by a few tenths of an eV or, in the widest, by over 2 eV, so levels may lie further from one edge or both than is given, and one just inside the true gap may be missed."], "on_the_method": {"known_error": "This sort of defect wasn't checked systematically, but donors' levels deeper than 0.1 eV were 0.3 eV from measured ones on average, and anion vacancies' 0.5 eV."}}, "run_times": {"this_property": ["Our DFT code, r²SCAN single point, 2 runs (12 atoms): 15 s (24 k-points) and 19 s (120 k-points) on 4 vCPUs (AMD EPYC).", "Our DFT code, r²SCAN single point with band energies (12 atoms, 24 k-points, bands at 49 k-points): 9 s on 16 vCPUs (Intel Xeon).", "Our DFT code, r²SCAN single point with band energies (12 atoms, 24 k-points, bands at 8 k-points): 12 s on 4 vCPUs (AMD EPYC).", "Our DFT code, HSE06 single point with band energies (12 atoms, 24 k-points, bands at 1 k-point): 77 s on 16 vCPUs (AMD EPYC).", "Our DFT code, r²SCAN single point with band energies (12 atoms, 81 k-points, bands at 4 k-points): 21 s on 4 vCPUs (Intel Xeon).", "Our DFT code, r²SCAN DFPT Γ-point phonons, permittivity and Born charges with their ground state (12 atoms, 40 k-points, further k-points of its own for the field's response): 59 s on 16 vCPUs (AMD EPYC).", "pydefect, finite-size charge corrections, 13 runs: 1 to 3 s each on 4 vCPUs, summing to 25 s.", "Its runs, timed or not, include those on the perfect crystal, and the semilocal search for the defect's structures."]}}